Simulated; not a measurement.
{"conductor": "Mo (bcc)", "boundary": "Σ9 (221)[1-10] symmetric tilt boundary", "disorientation_deg": 38.9, "guest": "O", "series": ["The resistance that guests add to the Σ9 (221)[1-10] symmetric tilt boundary of Mo (bcc)", "The resistance that O adds to conductors' grain boundaries"], "method": "Landauer transmission at zero bias between two semi-infinite perfect crystals, from plane-wave PAW DFT in our DFT code, in r²SCAN, PBEsol and LAK (the meta-GGA of Lebeda, Aschebrock and Kümmel), all on one structure. The junction's potential comes from a slab of 96 atoms, with about 15 Å or more of each crystal, k-points that span 38 Å or more, a Gaussian smearing of 0.1 eV and no search for lower electronic states. Each crystal's potential comes from a bulk run of its own. The plane waves fade out smoothly around 540 eV in r²SCAN, 510 eV in PBEsol and 570 eV in LAK. The conductance per area, G, is averaged over the electrons' energies at 300 K, with the atoms at rest, and is summed over 903 inequivalent k-points in r²SCAN, which the program refined. With G₁ and G₂ the perfect crystals' ballistic conductances, the specific resistance is 1/G − (1/G₁ + 1/G₂)/2, a formula that takes the arriving electrons' directions to be randomised. 1 fΩ m² is 10⁻¹⁵ Ω m². Those sizes and methods are of the cell with 3.36 guests per nm². The clean boundary has the same cutoffs, in its own repeat.", "structure_found_by": "The clean boundary is flat, ordered and at 0 K. 2,427 trials on interatomic potentials, ranked by the learned potential PET-MAD, proposed its forms. r²SCAN relaxed the best in a periodic bicrystal, whose boundaries are about 13 Å apart, and this is the lowest that ended soundly, or the simplest that ties with it. It was then set between two perfect crystals at r²SCAN's lattice, which were held at the offset of that bicrystal's grains, and r²SCAN relaxed the 20 Å between them again, in a slab with about 7 Å or more of each. At 1.12 guests per nm², a learned potential proposed the guest's sites, r²SCAN relaxed 18 of them, and the lowest sound one was taken. Each denser cell starts from that site in a smaller repeat, with no new search, so it needn't be the lowest form at its coverage, and whether it would form wasn't calculated. Every cell was relaxed as a bicrystal with guests at one of its two boundaries, whose grains could part and slide, and then between perfect crystals as the clean one was. The guests are an ordered array, and not a random one. The dilute guest had no moment over 0.1 μB, so no cell has spin.", "tests": "On 15 ordered grain boundaries in 11 conductors, 25 Å of each crystal in the slab changed the resistance by at most 0.5%. Relaxing a region about 10 Å thicker around each of those boundaries changed its resistance by at most 2%. As a second code, SIESTA with TBtrans repeated 200 of our smaller ordered boundaries in PBEsol, on the same structures and by the same formula. Of those, 95 had a guest, and 183 were drawn at random. It gave no result on 2 more. Our DFT code's whole resistance differed from SIESTA's by a median 1.3%, and by at most 20%. In seven null tests, in which the guest was the host's own atom in a shaken supercell, the resistance came within 1.5% of the clean boundary's, and our margin for a real change is twice that. Without the refined run, what the guests add in the main method moved by a median 0.2% of the clean boundary's resistance, and by at most 3%, in 51 cells of 19 cases. A null test at copper's coherent twin was then 3.6% off, so without that run the margin is 7% at a boundary that reflects under a tenth.", "lab_check": "We found no usable measurement of what a known amount of an impurity adds to a boundary's resistance. On elemental metals' clean boundaries this method missed its lab check, as in earlier studies, since real polycrystals resisted up to several times as much.", "the_dilute_site": {"about": "In r²SCAN, PBEsol and RPBE, on r²SCAN's structures, scaled to each method's lattice, at a fixed length and at 0 K. A negative energy favours the boundary over the guest's lowest site in the bulk. In 20 tests, twice the area moved such an energy by about 0.04 eV on average (3 to 6% of the mean size), and by 0.2 eV at most. The lab check above isn't of these energies.", "sort": "an added atom", "distance_from_the_boundary's_plane_A": 0.72, "segregation_energy_eV": {"r²SCAN": -2.85, "PBEsol": -2.8, "RPBE": -2.6}}, "by_coverage": [{"guests_per_nm2": 1.12, "guests'_spacing_along_their_rows_and_between_those_A": [9.5, 9.4], "doubts": ["Some of these results are doubtful; see the notes after them."], "results": {"r²SCAN": {"specific_resistance_fOhm_m2": 0.9, "conductance_per_fOhm_m2": 0.5763, "perfect_crystal's_ballistic_conductance_per_fOhm_m2": 1.2, "percent_of_channels_reflected": 51.8, "program's_estimate_of_the_k_sum's_error_in_the_conductance_percent": 0.8}, "PBEsol": {"specific_resistance_fOhm_m2": 0.849, "conductance_per_fOhm_m2": 0.6038, "perfect_crystal's_ballistic_conductance_per_fOhm_m2": 1.24, "percent_of_channels_reflected": 51.2, "program's_estimate_of_the_k_sum's_error_in_the_conductance_percent": 0.8}, "LAK": {"specific_resistance_fOhm_m2": 0.962, "conductance_per_fOhm_m2": 0.5462, "perfect_crystal's_ballistic_conductance_per_fOhm_m2": 1.15, "percent_of_channels_reflected": 52.6, "program's_estimate_of_the_k_sum's_error_in_the_conductance_percent": 0.8}}, "clean_boundary's_specific_resistance_fOhm_m2": {"r²SCAN": 0.893, "PBEsol": 0.846, "LAK": 0.944}, "added_resistance_fOhm_m2": {"r²SCAN": 0.006, "PBEsol": 0.002, "LAK": 0.018}, "added_as_percent_of_the_clean": {"r²SCAN": 1, "PBEsol": 0, "LAK": 2}, "agreement": "The change is within our margin of 3% in every method.", "in_r²SCAN": {"guest's_neighbours_within_1.25_times_its_shortest_bonds_A": {"Mo": [2.05, 2.09, 2.1, 2.14, 2.14]}, "widening_over_the_clean_boundary_A": 0.05, "grains'_slide_from_the_start_A": 0.0, "largest_change_in_a_distance_under_3.5_A_from_the_start_A": 0.02, "guest's_Bader_charge_e": -1.23}, "notes_on_the_results": {"doubts": ["In r²SCAN and PBEsol and LAK this cell or the clean one lacks the second, refined self-consistent run, so their difference is less sure."]}}, {"guests_per_nm2": 3.36, "guests'_spacing_along_their_rows_and_between_those_A": [4.5, 6.7], "doubts": ["Some of these results are doubtful; see the notes after them."], "results": {"r²SCAN": {"specific_resistance_fOhm_m2": 1.1, "conductance_per_fOhm_m2": 0.5163, "perfect_crystal's_ballistic_conductance_per_fOhm_m2": 1.2, "percent_of_channels_reflected": 56.9, "program's_estimate_of_the_k_sum's_error_in_the_conductance_percent": 0.8}, "PBEsol": {"specific_resistance_fOhm_m2": 1.04, "conductance_per_fOhm_m2": 0.5422, "perfect_crystal's_ballistic_conductance_per_fOhm_m2": 1.24, "percent_of_channels_reflected": 56.2, "program's_estimate_of_the_k_sum's_error_in_the_conductance_percent": 0.8}, "LAK": {"specific_resistance_fOhm_m2": 1.19, "conductance_per_fOhm_m2": 0.4858, "perfect_crystal's_ballistic_conductance_per_fOhm_m2": 1.15, "percent_of_channels_reflected": 57.7, "program's_estimate_of_the_k_sum's_error_in_the_conductance_percent": 0.8}}, "clean_boundary's_specific_resistance_fOhm_m2": {"r²SCAN": 0.893, "PBEsol": 0.846, "LAK": 0.944}, "added_resistance_fOhm_m2": {"r²SCAN": 0.208, "PBEsol": 0.19, "LAK": 0.244}, "added_as_percent_of_the_clean": {"r²SCAN": 23, "PBEsol": 22, "LAK": 26}, "agreement": "All 3 methods with a value have it raise the resistance, by 22% to 26%.", "in_r²SCAN": {"guest's_neighbours_within_1.25_times_its_shortest_bonds_A": {"Mo": [2.03, 2.09, 2.12, 2.23, 2.23]}, "widening_over_the_clean_boundary_A": 0.17, "grains'_slide_from_the_start_A": 0.08, "largest_change_in_a_distance_under_3.5_A_from_the_start_A": 0.17, "guest's_Bader_charge_e": -1.23}, "notes_on_the_results": {"doubts": ["In r²SCAN and PBEsol and LAK this cell or the clean one lacks the second, refined self-consistent run, so their difference is less sure.", "In the transmission's longer slab r²SCAN leaves a force of 0.12 eV/Å on a relaxed atom."]}}], "the_boundary": {"about": "In r²SCAN, for the clean boundary in the periodic bicrystal. A bond joins atoms within 3.8 Å. An atom is disturbed if its neighbours lie, as a root mean square, over a tenth of the shortest bond from their places in either grain.", "lattice_constants_A": [3.151, 3.151, 3.151], "energy_J_m2": 2.258, "excess_volume_A3_per_A2": 0.25, "repeat's_area_A2": 29.8, "the_boundary's_plane_is": "no mirror or glide plane", "disturbed_atoms_per_nm2": 33.6, "net_bonds_missing_per_nm2": 13.4, "shortest_distances_A": {"bicrystal": {"Mo–Mo": 2.41}, "bulk": {"Mo–Mo": 2.73}}}, "structure_at_3.36_guests_per_nm2": {"guest's_place_among_the_atoms_between_counted_from_0": 18, "repeat_in_the_plane_A": [[4.4559, 0.0, 0.0], [2.2279, 6.6838, 0.0]], "lower_crystal": {"fills_the_heights_below_A": 3.025, "vectors_A": [[-4.4559, 0.0, 0.0], [-2.2279, -6.6838, 0.0], [-2.2279, -1.4853, 0.5251]], "atoms_A": [["Mo", 2.229, 1.364, 6.439]]}, "atoms_between_A": [["Mo", 4.457, 3.592, 3.288], ["Mo", 2.229, 2.113, 3.814], ["Mo", 4.457, 0.628, 4.335], ["Mo", 4.457, 5.828, 4.858], ["Mo", 2.229, 4.347, 5.383], ["Mo", 4.457, 2.857, 5.915], ["Mo", 2.229, 1.369, 6.429], ["Mo", 2.229, 6.56, 6.963], ["Mo", 4.457, 5.077, 7.492], ["Mo", 2.229, 3.591, 8.001], ["Mo", 4.457, 2.109, 8.522], ["Mo", 2.229, 0.592, 9.059], ["Mo", 2.229, 5.836, 9.616], ["Mo", 4.456, 4.306, 10.152], ["Mo", 2.229, 2.786, 10.558], ["Mo", 4.457, 1.427, 11.066], ["Mo", 4.456, 6.646, 11.8], ["Mo", 2.227, 4.802, 12.199], ["O", 4.457, 4.657, 12.217], ["Mo", 4.456, 0.724, 13.423], ["Mo", 2.228, 2.209, 13.558], ["Mo", 4.456, 3.766, 14.136], ["Mo", 2.229, 5.2, 14.836], ["Mo", 2.228, 0.02, 15.27], ["Mo", 4.456, 1.551, 15.81], ["Mo", 2.228, 2.997, 16.288], ["Mo", 4.456, 4.483, 16.825], ["Mo", 2.228, 5.966, 17.384], ["Mo", 2.228, 0.775, 17.884], ["Mo", 4.456, 2.266, 18.404], ["Mo", 2.228, 3.747, 18.935], ["Mo", 4.456, 5.236, 19.468], ["Mo", 4.456, 0.043, 19.983], ["Mo", 2.228, 1.53, 20.515], ["Mo", 4.456, 3.011, 21.033], ["Mo", 2.228, 4.495, 21.568], ["Mo", 4.455, 5.979, 22.08], ["Mo", 4.455, 0.776, 22.612]], "upper_crystal": {"fills_the_heights_above_A": 22.873, "vectors_A": [[4.4559, 0.0, 0.0], [2.2279, 6.6838, 0.0], [2.2279, 1.4853, 0.5251]], "atoms_A": [["Mo", 4.455, 5.235, 19.459]]}}, "run_times": ["r²SCAN relaxation between two leads, in our DFT code (63 atoms): 13 s on one H200.", "r²SCAN relaxation of a bicrystal and its third vector, in our DFT code, 2 runs (144 to 145 atoms): 164 to 174 s each on 32 vCPUs (AMD EPYC, Intel Xeon).", "r²SCAN relaxation between two leads, in our DFT code, 2 runs (64 to 187 atoms): 92 to 602 s each on 32 vCPUs (AMD EPYC, Intel Xeon).", "r²SCAN transmission in our DFT code, 3 runs (95 to 283 atoms): 70 to 802 s each on one H100.", "PBEsol transmission in our DFT code, 3 runs (95 to 283 atoms): 72 to 953 s each on one H100.", "LAK transmission in our DFT code, 3 runs (95 to 283 atoms): 82 to 782 s each on one H100.", "r²SCAN relaxation of a bicrystal and its third vector, in our DFT code, 2 runs (48 to 49 atoms): 76 to 88 s each on 16 vCPUs (AMD EPYC, Intel Xeon)."]}